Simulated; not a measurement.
{"formula": "V6PdPt", "space_group": "Pm-3", "property": "magnetic ground state among collinear orders", "method": {"name": "r²SCAN", "program": "dft", "known_error": "On metals of V to Ni other than oxides and halides in our tests, it told rightly whether a magnet has a net moment or is an antiferromagnet in 82 of 96, made strong magnets' net moments 14% too large on average, and gave moments to 13 of 22 that have no magnetic order. Its competing phases and elements may have used any of our builds. Put on one zero, their energies agreed within 0.13 meV per atom in nine of ten, but about one magnetic run in fifty ended in another state."}, "notes": ["The moments are spins alone, and a site's is that within a sphere whose radius is about 0.4 of its atom's shortest bond.", "The values with spin–orbit coupling rest on a further run, with no atom moved and the spins started along c. All the others leave it out.", "Plain r²SCAN's moments in the antiferromagnetic metals that we tested were about right where the measured ones are large, but 1 to 2 μB too high where those are about 2 μB or less. Plain r²SCAN also gives moments, small or large, to many metals that have no magnetic order."], "caution": "Some of these results are doubtful; see the notes after them.", "values": {"magnetic_order": "antiferromagnetic", "kind_of_order_is_decided_in_this_method": true, "net_moment_μB_per_formula_unit": 0.0, "site_moments_μB": {"V": [0.8, -0.8, 0.0]}, "with_spin_orbit": {"sizes_of_spin_moments_μB": {"V": {"from": 0.0, "to": 0.82}}}, "without_it_on_the_same_k_points": {"sizes_of_spin_moments_μB": {"V": {"from": 0.0, "to": 0.83}}}, "list_of_orders": [{"order": "the ground state's order (spins opposed in all of the V–V pairs at 2.38 Å, half at 2.93 Å and none at 4.78 Å)", "energy_meV_per_magnetic_atom": -22}, {"order": "spins opposed in all of the V–V pairs at 2.38 Å and none at 4.78 Å (0.9 μB on only 1/3 of the V)", "energy_meV_per_magnetic_atom": -17.9}, {"order": "parallel spins (0.2 μB on V)", "energy_meV_per_magnetic_atom": 0}, {"order": "spins opposed in all of the V–V pairs at 2.38 Å and 2/3 at 4.78 Å (0.7 μB on only 1/3 of the V)", "energy_meV_per_magnetic_atom": 0.0}]}, "structure": {"cell": {"a": 4.796}, "sites": [["V", "6f", 0.2507, 0, 0.5], ["Pd", "1a", 0, 0, 0], ["Pt", "1b", 0.5, 0.5, 0.5]], "relaxed_in": "r²SCAN", "starting_structure": "a calculated one from the Open Quantum Materials Database"}, "ground_state": {"method": "r²SCAN", "program": "dft", "energy_above_hull_meV_per_atom": 27}, "notes_on_the_results": {"notes": ["By their coarse meshes of k-points, the list's energies can be several meV off.", "Spins are opposed in all of the V–V pairs at 2.40 Å and in half at 2.94 Å. The spins form alternating (110) layers, 1.7 Å apart.", "This is the lowest state found from 14 collinear starts. The list's distances and energies, per magnetic atom, are from rougher runs with fewer k-points, on the structure relaxed from parallel spins. With the two compared states relaxed and with the full k-points, this state lies 24 meV per magnetic atom below parallel spins. The list leaves out the state without moments, which lies at +4.5. The atoms that count as magnetic here are 2/3 of the V."]}}